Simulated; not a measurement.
{"formula": "TlFeBr3", "space_group": "Pnma", "property": "electronic permittivity and Born charges", "method": {"name": "HSE06 perturbation theory, with the ions held, on the structure from r²SCAN+U+rVV10 (U = 2.5 eV on Fe), in its magnetic order", "program": "dft", "known_error": "In our tests of HSE06 on 15 magnetic insulators, beside four in which it gave no value or didn't finish, the electronic permittivity was typically 6% from the measured one, and no crystal's mean error was much over 10%, except in two compounds of Eu, whose values were 20 and 51% too high."}, "notes": ["The indices and the reflectance, at normal incidence, hold well below the gap and above the vibrations, and the polarisability is by Clausius and Mossotti's relation. A single permittivity is a mean over directions, and the single index and the reflectance follow from the mean electronic permittivity. The principal indices are listed lowest first, and the birefringence is their spread.", "Tensors have x along a and y in the plane of a and b, and a Born tensor is that of the atom at its site's listed position, with a row for each direction of the field. An element's sites are numbered in the structure's order.", "The structure's stability wasn't tested in HSE06.", "The values leave out spin–orbit coupling.", "The remaining notes are on the crystal's structure and ground state.", "In our tests on five chlorides and bromides, the gap in r²SCAN with a U was up to 1.5 eV too narrow.", "With spin–orbit coupling a gap in r²SCAN+U+rVV10 is usually too narrow, so it needn't be nearer the real one than the gap without.", "r²SCAN+U+rVV10 can choose the wrong magnetic order, or give one to a crystal that really has none."], "values": {"electronic_permittivity": 4.57, "refractive_index": 2.14, "principal_refractive_indices": [2.13, 2.141, 2.145], "birefringence": 0.015, "reflectance_below_the_gap": 0.132, "electronic_polarisability_Å3_per_formula_unit": 17.9, "electronic_permittivity_tensor": [[4.58, 0, 0], [0, 4.54, 0], [0, 0, 4.6]], "born_charges_e": [{"site": "Tl", "mean": 2.04, "tensor": [[2.21, 0, 0.12], [0, 1.75, 0], [0.24, 0, 2.18]]}, {"site": "Fe", "mean": 2.34, "tensor": [[2.2, 0, 0.45], [0, 2.47, 0], [0.38, 0, 2.35]]}, {"site": "Br1", "mean": -1.6, "tensor": [[-1.8, 0, 0.15], [0, -1.31, 0], [0.08, 0, -1.7]]}, {"site": "Br2", "mean": -1.5, "tensor": [[-1.33, 0, -0.29], [0, -1.74, 0], [-0.23, 0, -1.43]]}, {"site": "Br3", "mean": -1.28, "tensor": [[-1.27, 0, -0.33], [0, -1.17, 0], [-0.22, 0, -1.4]]}]}, "structure": {"cell": {"a": 9.253, "b": 3.98, "c": 14.958}, "sites": [["Tl", "4c", 0.0574, 0.25, 0.1717], ["Fe", "4c", 0.3398, 0.25, 0.9464], ["Br", "4c", 0.2252, 0.25, 0.7929], ["Br", "4c", 0.3256, 0.25, 0.5041], ["Br", "4c", 0.4743, 0.25, 0.1015]], "relaxed_in": "r²SCAN+U+rVV10 (U = 2.5 eV on Fe)", "starting_structure": "a calculated one from the Materials Project"}, "ground_state": {"method": "r²SCAN+U+rVV10", "program": "dft", "energy_above_hull_meV_per_atom": 0, "magnetic_order": "antiferromagnetic"}, "run_times": {"this_property": ["HSE06 single point (20 atoms, 8 k-points, spin-polarised): 10 min on 16 vCPUs (Intel Xeon).", "HSE06 DFPT permittivity and Born charges with their ground state (20 atoms, 8 k-points, further k-points of its own for the field's response, spin-polarised): 13 min on 32 vCPUs (Intel Xeon).", "Together these used 9.8 vCPU-hours."]}}